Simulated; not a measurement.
{"formula": "Rb3Y3NbS8", "space_group": "R-3m", "property": "effective masses", "method": {"name": "r²SCAN+rVV10 without spin–orbit coupling or phonons, as the bare bands' conductivity masses, averaged over each edge's carriers at 300 K", "program": "The DFT code and BoltzTraP2 26.3.1", "known_error": "We have no test on magnets or on bands as narrow as its holes', whose masses depend strongly on the functional, and whose real carriers often hop as small polarons."}, "notes": ["A carrier's mass is the harmonic mean over directions.", "The distance to the next band is the least at one k-point, among the states within 0.1 eV of the edge.", "The masses are averaged over magnetic domains.", "The moments are held in their order, which a real crystal may have lost at 300 K. Another order, even of nearly the same energy, can halve or double a heavy mass.", "The remaining notes are on the crystal's structure and ground state.", "Without a U, the gap in r²SCAN+rVV10 of a compound with moments on an open d shell can be several times too narrow.", "r²SCAN+rVV10 can choose the wrong magnetic order, or give one to a crystal that really has none."], "caution": "Some of these results are doubtful; see the notes after them.", "structure": {"cell": {"a": 7.849, "c": 23.24}, "sites": [["Rb", "9d", 0.5, 0, 0.5], ["Y", "9e", 0.5, 0, 0], ["Nb", "3a", 0, 0, 0], ["S", "6c", 0, 0, 0.2684], ["S", "18h", 0.1558, 0.8442, 0.0612]], "relaxed_in": "r²SCAN+rVV10", "starting_structure": "a calculated one from the Alexandria database"}, "values": {"electron_mass_mₑ": 2.2, "electron_masses_by_direction_mₑ": {"in the ab plane": 1.7, "along c": 6.9}, "electron_density_of_states_mass_mₑ": 2.5, "effective_density_of_conduction_states_at_300_K_per_cm3": 1e+20, "distance_to_the_next_conduction_band_of_its_spin_eV": 0.01, "hole_mass_mₑ": 5.6, "hole_masses_by_direction_mₑ": {"in the ab plane": 4.1, "along c": 21}, "hole_density_of_states_mass_mₑ": 5.8, "effective_density_of_valence_states_at_300_K_per_cm3": 3.5e+20, "distance_to_the_next_valence_band_of_its_spin_eV": 1.44}, "ground_state": {"method": "r²SCAN+rVV10", "program": "dft", "energy_above_hull_meV_per_atom": 68, "magnetic_order": "antiferromagnetic", "kind_of_order_is_decided_in_this_method": false}, "notes_on_the_results": {"notes": ["The gap of these bands, 0.34 eV, is well under HSE06's, 1.28, but HSE06 can overstate the gaps of such compounds, so either may be the nearer.", "The real crystal may be a metal, without these band edges.", "The magnetic cell is twice as large as the crystal's primitive cell. That folds the bands, so the next band can be the same one, brought from another wavevector.", "The remaining notes are on the crystal's structure and ground state.", "The magnetic order is undecided, since the lowest states are too close to rank with confidence. The spins lie 7.8 Å or more apart and hardly couple, so they would be paramagnetic at all but the lowest temperatures.", "The gap depends on the order: in r²SCAN+rVV10 and on the same k-points, another state, with a net moment of 1.0 μB per formula unit, has a gap that is 0.09 eV narrower."]}, "run_times": {"this_property": ["r²SCAN+rVV10 single point with band energies, 6 runs (30 atoms, 64 k-points, spin-polarised): from 59 s (bands at 1 k-point) to 5.6 min (bands at 320 k-points) on 16 vCPUs (Intel Xeon), summing to 21 min.", "BoltzTraP2, band interpolation and Boltzmann transport (30 atoms, 8 bands, 370 irreducible k-points): 3 s on 4 vCPUs (Intel Xeon).", "Together these used 5.6 vCPU-hours."]}}